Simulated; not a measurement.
{"formula": "Cu2ZnSiSe2S2", "space_group": "Fmm2", "property": "large polarons", "method": {"name": "r²SCAN, by Fröhlich's model and Feynman's solution of it, from the band masses, the Born charges and the vibrations at Γ", "program": "dft", "known_error": "In our tests on six simple semiconductors and halides, the electrons' coupling lay within 20% of the value that follows from measurements in five (listed by Devreese, arXiv:cond-mat/0004497) and was half of it in CuCl (whose measured phonon we took from memory), and holes, edges of d or f bands and compounds of Pb, Bi or Po weren't tested."}, "notes": ["Spin–orbit coupling is left out. Where an edge is made of the levels of Se, other than s levels, it can change that carrier's mass severalfold, and the other values change with the mass.", "Masses are in electron masses, at the polar phonons' energy from each band edge, and α is the Fröhlich coupling. The model leaves out short-range forces, which can trap a carrier whatever its α.", "Here k is in the reciprocal vectors of the cell that is given.", "The remaining notes are on the crystal's structure and ground state.", "r²SCAN puts Cu's and Ag's filled d levels too high, so such a compound's gap is typically 0.6 to 1.1 eV too narrow, and can close."], "caution": "Some of these results are doubtful; see the notes after them.", "values": {"electron_frohlich_coupling": 0.294, "electron_polaron_binding_meV": 10, "electron_polaron_mass_m_e": 0.21, "hole_frohlich_coupling": 0.579, "hole_polaron_binding_meV": 20, "hole_polaron_mass_m_e": 0.76, "mean_longitudinal_polar_phonon_meV": 34}, "structure": {"cell": {"a": 7.535, "b": 7.652, "c": 10.792}, "sites": [["Cu", "8b", 0.25, 0.25, 0], ["Zn", "4a", 0, 0, 0.2303], ["Si", "4a", 0, 0, 0.7315], ["Se", "8c", 0, 0.2376, 0.8604], ["S", "8d", 0.232, 0, 0.6124]], "relaxed_in": "r²SCAN", "starting_structure": "a calculated one from the Open Quantum Materials Database"}, "ground_state": {"method": "r²SCAN", "program": "dft", "energy_above_hull_meV_per_atom": 14, "magnetic_order": "none"}, "notes_on_the_results": {"notes": ["ε∞ is 7.46 and ε₀ is 9.88, and 1/ε∞ − 1/ε₀, as a mean over directions, is 0.0327. The longitudinal polar modes that screen most lie between 21 and 59 meV.", "Electrons, at Γ: the conductivity mass is 0.20, and α uses ⟨√m⟩² = 0.19. Summed over the polar modes, α is 0.29, and with a mean phonon of 34 meV the length √(ħ/2mω) is 24.2 Å. The polaron is bound by 10.1 meV, and its mass is 0.21.", "Holes, at Γ: the conductivity mass is 0.66, and α uses ⟨√m⟩² = 0.74, over 2 bands. Summed over the polar modes, α is 0.58, and with a mean phonon of 34 meV the length √(ħ/2mω) is 12.4 Å. The polaron is bound by 19.5 meV, and its mass is 0.76. With the band's anisotropy, the coupling adds to the polaron's mass, to first order, as α = 0.82 would in a round band. By direction and band, the masses run from about 0.21 to 5.8 or more, so one mass stands for them only roughly. Another valley at the zone-boundary point k = (1, 0, 0), 0.09 eV further from the gap, is left out.", "Each band within 0.12 eV of an edge is calculated out to 0.4 Å⁻¹ from it, and interpolated smoothly between the calculated directions. The conductivity mass is from the carriers' mean squared speed in those bands, by Boltzmann's weights. Their kT is set to two fifths of the phonons' energy, so that a parabolic band's current would be carried at that energy.", "For the coupling and the range of masses, a band is taken as a parabola in each direction, which understates α and the polaron's mass where it flattens further out. Where it doesn't reach the phonons' energy, the parabola is fitted where it comes nearest to that, and is rough. In the coupling, a split-off band counts by its Boltzmann factor at 300 K, or is left out if it's over 0.04 eV away and flat in some direction. A polaron's mass is the conductivity mass times the factor that Feynman's whole solution gives for the ellipsoid that best fits its band.", "With so narrow a calculated gap, ε∞ and a light band's mass can be far off, and the polarons' values with them."]}, "run_times": {"this_property": ["r²SCAN DFPT Γ-point phonons, permittivity and Born charges with their ground state (8 atoms, 128 k-points, 432-point k-mesh for the density and further k-points of its own for the field's response): 73 s on 16 vCPUs (AMD EPYC).", "r²SCAN single point with band energies, 6 runs (8 atoms, 75 k-points): from 8 s (bands at 10 k-points) to 29 s (bands at 169 k-points) on 4 vCPUs, summing to 83 s.", "Together these used 25 vCPU-minutes."]}}